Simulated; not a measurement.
{"formula": "Ag2BiAlSe4", "space_group": "Pmn2_1", "property": "orbital make-up of the electronic states", "method": {"name": "r²SCAN+rVV10, with Löwdin's projections of the states", "program": "our DFT code", "known_error": "In our tests on 61 crystals, our DFT code and VASP agreed within 0.05 eV on a centre and 1 point on a share nine times in ten, but another choice of orbitals often changes a share by 10 to 60% of itself, and typically moves a centre by 0.1 eV, or by 0.3 for an early metal's d and 0.7 for a metal's p."}, "notes": ["Our DFT code projects the states on free atoms' orbitals, made orthogonal by Löwdin's method, and our own script averages over energy, so counts and shares are approximate.", "A shell's centre is the mean energy of the middle 80% of its filled states, over all its element's atoms, and its marks are the means around their 10% and 90% points. Its count includes its share of the bonds, so a formally empty shell has one too.", "The shares of the highest filled and the lowest empty state are means over any states that are degenerate with them. Those within 0.3 eV can differ, since a flatter band nearby can outweigh that state.", "The rest of the states lies in shells that aren't named, such as most elements' outer s, or in no orbital, as between the atoms. Most metals' empty p shells aren't projected on, so their neighbours' counts and shares take in part of that weight.", "These states are calculated without spin–orbit coupling, which would split Bi 6p and Se 4p.", "The remaining notes are on the crystal's structure and ground state.", "r²SCAN+rVV10 puts Cu's and Ag's filled d levels too high, so such a compound's gap is typically 0.6 to 1.1 eV too narrow, and can close.", "With spin–orbit coupling a gap in r²SCAN+rVV10 is usually too narrow, so it needn't be nearer the real one than the gap without."], "values": {"filled_shells": {"Ag 4d": {"electrons_per_atom": 9.9, "centre_eV": -3.16, "lower_mark_eV": -4.2, "upper_mark_eV": -1.4}, "Bi 6s": {"electrons_per_atom": 1.9, "centre_eV": -10.72, "lower_mark_eV": -13.9, "upper_mark_eV": -4.9}, "Bi 6p": {"electrons_per_atom": 2.3, "centre_eV": null, "lower_mark_eV": null, "upper_mark_eV": -1.3}, "Al 3p": {"electrons_per_atom": 1.7, "centre_eV": null, "lower_mark_eV": null, "upper_mark_eV": -1.3}, "Se 4p": {"electrons_per_atom": 4.7, "centre_eV": -2.69, "lower_mark_eV": -4.9, "upper_mark_eV": -0.5}}, "shares_within_0.3_eV_of_the_valence_band_top_percent": {"Se 4p": 73, "Ag 4d": 18, "Bi 6p": 3, "Bi 6s": 2, "Al 3p": 1, "the rest": 3}, "shares_within_0.3_eV_of_the_conduction_band_bottom_percent": {"Bi 6p": 55, "Se 4p": 22, "Al 3p": 4, "Ag 4d": 2, "Bi 6s": 1, "the rest": 16}, "shares_of_the_highest_filled_state_percent": {"Se 4p": 72, "Ag 4d": 23, "Bi 6p": 1, "the rest": 3}, "shares_of_the_lowest_empty_state_percent": {"Bi 6p": 57, "Se 4p": 18, "Al 3p": 5, "Ag 4d": 2, "Bi 6s": 1, "the rest": 18}}, "structure": {"cell": {"a": 9.339, "b": 6.936, "c": 6.619}, "sites": [["Ag", "4b", 0.2531, 0.1942, 0], ["Bi", "2a", 0, 0.2884, 0.4746], ["Al", "2a", 0, 0.6617, 0.9967], ["Se", "2a", 0, 0.3329, 0.8878], ["Se", "2a", 0, 0.6659, 0.3635], ["Se", "4b", 0.2088, 0.8247, 0.8923]], "relaxed_in": "r²SCAN+rVV10", "starting_structure": "a calculated one from the Alexandria database"}, "ground_state": {"method": "r²SCAN+rVV10", "program": "our DFT code", "energy_above_hull_meV_per_atom": 83, "magnetic_order": "none"}, "notes_on_the_results": {"notes": ["Part of Bi 6p lies far down, among the s bands, which pull its lower mark down to −9.7 eV, and can pull its centre too, which comes out at −3.76 eV, so neither is given as a value.", "Part of Al 3p lies far down, among the s bands, which pull its lower mark down to −13.3 eV, and can pull its centre too, which comes out at −6.19 eV, so neither is given as a value.", "Energies are from the valence-band top, and states are counted down to −12 eV, or −17 for Bi 6s, Bi 6p, Al 3p and Se 4p. A shell may have gaps between its marks, so its centre is a mean and needn't be a level. Weight in a distant band can pull a mark far out, and the centre too."]}, "run_times": {"this_property": ["Our DFT code, r²SCAN+rVV10 single point with density of states (16 atoms, 48 k-points, 432-point k-mesh for the density of states): 82 s on 16 vCPUs (AMD EPYC)."]}}